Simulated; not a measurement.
{"what": "The least recoil energy that knocks H off a surface, as in sputtering and in the ion step of plasma atomic layer etching", "surface": "a rearranged form of bare monoclinic HfO₂(001), then modified (added HCl: 1 in the cell, or 0.9 per nm²)", "kick": "It's given to the H atom, along the outward normal.", "series": "Other records change the material, its ending, the modifier, its coverage, the kicked atoms or the angle.", "method": "Born–Oppenheimer molecular dynamics in plane-wave PAW DFT, with r²SCAN in VASP, a cutoff of 400 eV and no dipole correction. It has Γ alone, Gaussian smearing of 0.08 eV, whose free energy it follows, and the PAW files Cl, H, Hf_pv and O.", "search": "The kicked atoms are given one common velocity, and the rest start still, at 0 K. Velocity Verlet moves them on VASP's forces, with no thermostat and a time step that keeps each move under about 0.1 Å. As bonds stretch, the electrons are solved again from spin-polarised starts, and a lower state is taken. A trial near the threshold then goes back to about where that state became the lower. The energy that it still gains is added to the outward motion of the kicked atoms and their ligands. A trial ends once the leading atom has turned back, or has come clear, with whatever it carries, by 2.5 Å more than the covalent radii's sum and at least 4 Å, or by 0.8 Å less once it's over the whole slab and pulled by under 0.2 eV/Å. One that does neither in 1.6 ps or 700 steps, or that nears the slab's next image, counts as not leaving. One that is clear counts as leaving if it has energy to spare. That is its kinetic energy along the normal, less the binding that remains and the numerical drift of the total energy, of which a hot molecule, or one with atoms that weren't kicked, is charged only its rise's share. The binding comes from the slab and the fragment calculated apart, each neutral and as it stands. Kicks are tried until one that takes it off and one that doesn't lie within 6%. That assumes that a stronger kick never does less, which can fail where the atom runs into others or can take them with it. Where that seemed likely, a weaker kick was tried too.", "limits": "This is one site and one direction, and counts only the first flight. What leaves is taken to be neutral, and the electrons stay in their lowest state that was found. Their total spin is free to change, which a real flight may be too quick for, and would then cost more. There are no vibrations, which would spread the threshold, and no spin–orbit coupling, which would lower it for a heavy open-shell atom. It isn't the ion energy at which sputtering begins, since an ion passes on only part of its energy, and that has to be turned outwards.", "check_against_measurements": "Three thresholds in r²SCAN were checked against electron-beam damage. A threshold's largest part is the energy to free an atom, which was checked by 24 elements' cohesive energies, without zero-point or spin–orbit terms. In r²SCAN those are a mean of 0.36 eV (6%) off, and the differences between elements 0.51 eV (25%), of which 94% have the right sign. The three thresholds meet the marks that were set beforehand, and those differences miss theirs, of 20%. Neither check has a surface of this sort, so it's unchecked.", "slab": "Hf₃₂ClHO₆₄, over 106 Å². The slab was cut from the bulk crystal, with 4 trilayers, of which the lowest is held. Its back is bare and relaxed. All that, and any count in its name, describes the surface as it was first made. A further search with nothing added, on learned potentials and then in DFT, found a rearranged form, which is the start here. Its energy against the first, in eV a cell, is -0.35 in r²SCAN+rVV10, -0.07 in RPBE and -0.15 in rev-vdW-DF2. Back bonds broken: 2 Hf–O. New ones: 2 Hf–O. A real surface needn't have this form. The modified layer is the lowest, in r²SCAN+rVV10 in our DFT code, of those that learned potentials proposed after 4,850 trial structures. A plasma leaves a layer that is less ordered, and often thicker. Its lattice is r²SCAN+rVV10's, from our DFT code. Its free atoms were relaxed in r²SCAN in VASP, to a largest force of 0.03 eV/Å.", "threshold_in_r²SCAN": {"eV": 5.42, "between_eV": [5.276, 5.566], "found": "as the middle of those two kicks, to within 2.7%", "the_H_leaves_just_above_it_as": "H", "ratio_to_the_frozen_removal_energy": 1.02}, "the_kicked_atoms": {"about": "In r²SCAN, before the kick. Bonds are judged by distance, up to 1.25 times the covalent radii's sum, but none is counted between a compound's cations, and only one for an H on a non-metal. Bader's charges scatter by about 0.1 e between like atoms.", "kicked_mass_Da": 1.0, "depth_of_the_H_under_the_highest_atom_Å": 0.0, "bonds_to_the_rest_Å": {"H–O": [0.96]}, "Bader_charges_e": {"the_kicked_H": 0.68, "mean_of_the_atoms_that_hold_it": {"O": -1.35}}, "the_slab's_gap_on_these_k_points_eV": 4.29}, "frozen_removal_energy": {"about": "The energy to take the kicked atoms far away with every atom frozen, theirs and the slab's, as single points on the r²SCAN structure. The slab and the free atoms are each neutral, and each the lowest that a few starting spins led to. The other methods start from r²SCAN's electronic states, and only rVV10 has long-range dispersion. Nothing relaxes, so it's more than a desorption energy.", "eV": {"r²SCAN": 5.31, "r²SCAN+rVV10": 5.34, "PBEsol": 5.47, "RPBE": 5.05, "HSE06": 5.39}, "the_methods": "agree that it costs energy", "spread_eV": 0.42, "spread_%_of_r²SCAN's": 7.9, "moments_in_r²SCAN_μB": {"free H": 1, "the slab that is left": 1.0}}, "trials_in_r²SCAN": [{"kick_eV": 5.276, "outcome": "the H turned back", "after_fs": 24, "steps_calculated": 30, "highest_rise_Å": 1.53, "gained_by_changes_of_spin_state_eV": 0.01, "drift_of_the_total_energy_%_of_the_kick": 0.7}, {"kick_eV": 5.566, "outcome": "H leaves", "after_fs": 25, "steps_calculated": 33, "highest_rise_Å": 2.49, "kinetic_energy_along_the_normal_eV": 0.19, "binding_that_remains_eV": 0.01, "spare_eV": 0.14, "gained_by_changes_of_spin_state_eV": 0.01, "drift_of_the_total_energy_%_of_the_kick": 0.7}, {"kick_eV": 7.735, "outcome": "H leaves", "after_fs": 9, "steps_calculated": 30, "highest_rise_Å": 2.4, "kinetic_energy_along_the_normal_eV": 2.42, "binding_that_remains_eV": 0.02, "spare_eV": 2.36, "gained_by_changes_of_spin_state_eV": 0.02, "drift_of_the_total_energy_%_of_the_kick": 0.5}], "the_slowest_flight_that_left": {"about": "In r²SCAN, after the kick of 5.566 eV. The rise, the kinetic energy and the pull are along the normal, for the centre of mass of the kicked atoms with any ligands that hung on them, less any that have broken away. Their moment is that within the PAW spheres, which hold only part of it.", "columns": ["fs", "rise_Å", "kinetic_energy_eV", "the_cell's_potential_energy_eV", "pull_back_eV_per_Å", "moment_μB"], "rows": [[1.82, 0.53, 3.04, 2.54, 5.73, 0.0], [4.69, 1.04, 0.92, 4.58, 2.24, 0.27], [9.85, 1.54, 0.31, 5.19, 0.47, 0.35], [17.45, 2.06, 0.21, 5.34, 0.06, 0.38]], "hardest_pull_eV_per_Å": 6.04, "at_a_rise_of_Å": 0.35, "as_H_comes_clear": {"angle_from_the_normal_deg": 13, "kinetic_energy_of_its_sideways_motion_eV": 0.01, "kinetic_energy_of_the_slab_eV": 0.04, "largest_move_of_an_atom_of_the_slab_Å": 0.16}}, "least_energy_of_a_particle_that_could_give_the_kick": {"about": "By the kinematics of one elastic head-on collision, from the r²SCAN threshold. They hold only for one direct hit from behind the atom, as by an electron that has crossed a thin foil, and aren't thresholds for a plasma's ions.", "an_ion_eV": {"He": 8.43, "Ne": 29.9, "Ar": 56.5, "Kr": 115.0, "Xe": 179.0}, "an_electron_keV": 2.49}, "tests_of_the_method": {"The frozen removal energy in r²SCAN on a shifted 2×2 mesh": {"eV": 5.32, "difference_eV": 0.01, "difference_%": 0.2}}, "structure": {"about": "In Å, with atoms counted from 0.", "cell": [[10.179, 0.0, 0.0], [0.0, 10.368, 0.0], [0.0, 0.0, 25.1]], "symbols": ["O", "O", "O", "O", "O", "O", "O", "O", "Hf", "Hf", "Hf", "Hf", "Hf", "Hf", "Hf", "Hf", "O", "O", "O", "O", "O", "O", "O", "O", "O", "O", "O", "O", "O", "O", "O", "O", "Hf", "Hf", "Hf", "Hf", "Hf", "Hf", "Hf", "Hf", "O", "O", "O", "O", "O", "O", "O", "O", "O", "O", "O", "O", "O", "O", "O", "O", "Hf", "Hf", "Hf", "Hf", "Hf", "Hf", "Hf", "Hf", "O", "O", "O", "O", "O", "O", "O", "O", "O", "O", "O", "O", "O", "O", "O", "O", "Hf", "Hf", "Hf", "Hf", "Hf", "Hf", "Hf", "Hf", "O", "O", "O", "O", "O", "O", "O", "O", "Cl", "H"], "positions": [[4.043, 3.686, 2.0], [4.043, 8.87, 2.0], [9.132, 3.686, 2.0], [9.132, 8.87, 2.0], [1.29, 1.035, 2.263], [1.29, 6.219, 2.263], [6.38, 1.035, 2.263], [6.38, 6.219, 2.263], [2.806, 4.949, 2.895], [2.806, 10.134, 2.895], [7.896, 4.949, 2.895], [7.896, 10.134, 2.895], [0.106, 2.399, 3.099], [0.106, 7.583, 3.099], [5.196, 2.399, 3.099], [5.196, 7.583, 3.099], [1.55, 3.67, 3.667], [1.55, 8.854, 3.667], [6.64, 3.67, 3.667], [6.64, 8.854, 3.667], [3.633, 1.3, 3.998], [3.633, 6.484, 3.998], [8.723, 1.3, 3.998], [8.723, 6.484, 3.998], [3.913, 3.973, 4.6], [3.924, 9.16, 4.561], [9.0, 3.981, 4.604], [9.008, 9.162, 4.574], [0.869, 1.606, 4.996], [0.861, 6.787, 4.986], [5.959, 1.601, 4.994], [5.96, 6.78, 4.978], [2.46, 2.817, 5.477], [2.482, 7.977, 5.444], [7.544, 2.818, 5.47], [7.569, 7.979, 5.449], [4.742, 0.224, 5.811], [4.753, 5.42, 5.819], [9.838, 0.23, 5.816], [9.838, 5.424, 5.828], [1.217, 4.168, 6.303], [1.231, 9.347, 6.279], [6.314, 4.166, 6.312], [6.314, 9.337, 6.288], [3.173, 1.283, 6.737], [3.176, 6.444, 6.674], [8.275, 1.31, 6.724], [8.282, 6.476, 6.706], [3.553, 3.801, 7.206], [3.621, 9.005, 7.093], [8.646, 3.836, 7.21], [8.702, 9.027, 7.125], [0.426, 0.987, 7.68], [0.48, 6.208, 7.665], [5.51, 0.973, 7.675], [5.578, 6.206, 7.631], [2.073, 4.962, 8.086], [2.083, 10.11, 8.055], [7.123, 4.958, 8.108], [7.155, 10.119, 8.056], [4.26, 2.31, 8.522], [4.444, 7.667, 8.467], [9.385, 2.372, 8.473], [9.503, 7.649, 8.463], [0.693, 3.686, 8.952], [0.902, 8.796, 8.962], [5.77, 3.658, 8.948], [6.031, 8.79, 9.009], [2.639, 1.25, 9.387], [2.954, 6.464, 9.277], [7.798, 1.278, 9.342], [7.983, 6.507, 9.323], [3.059, 3.943, 9.861], [3.347, 9.08, 9.658], [8.136, 3.929, 9.873], [8.366, 9.146, 9.724], [4.992, 1.564, 10.356], [5.351, 6.772, 10.308], [-0.013, 1.581, 10.399], [0.148, 6.867, 10.371], [1.464, 2.915, 10.814], [1.923, 7.845, 10.701], [6.458, 2.852, 10.796], [7.04, 7.822, 10.778], [3.395, 0.315, 11.143], [4.086, 5.398, 10.938], [8.682, 0.435, 11.011], [9.147, 5.373, 10.946], [0.351, 4.219, 11.748], [1.894, 9.496, 11.731], [5.419, 4.177, 11.753], [8.194, 9.137, 12.167], [2.6, 1.87, 12.008], [2.845, 6.521, 11.893], [7.594, 1.693, 11.953], [7.824, 6.396, 11.917], [5.244, -1.08, 12.245], [7.99, 9.119, 13.11]], "held_atoms": [0, 1, 2, 3, 4, 5, 6, 7, 8, 9, 10, 11, 12, 13, 14, 15, 16, 17, 18, 19, 20, 21, 22, 23], "kicked_atoms": [97], "direction_of_the_kick": [0, 0, 1], "moves_of_over_0.2_Å_by_the_end_of_the_trial_at_5.566_eV": {"H 97": [0.34, 0.15, 2.49]}}, "run_times": ["r²SCAN relaxation in VASP (98 atoms): 577 s on 16 vCPUs (AMD EPYC).", "single point in VASP (r²SCAN), 6 runs (97 to 98 atoms): 141 to 972 s each on 16 vCPUs (AMD EPYC, Intel Xeon).", "single points of a free atom or molecule in VASP, in several spin states (r²SCAN) (1 atoms): 19 s on 16 vCPUs (Intel Xeon).", "a leg of a r²SCAN trajectory in VASP, 3 runs (98 atoms): 3,703 to 5,449 s each on 16 vCPUs (Intel Xeon).", "single points in VASP (r²SCAN, r²SCAN+rVV10, PBEsol, RPBE), 2 runs (97 to 98 atoms): 309 to 603 s each on 16 vCPUs (AMD EPYC).", "single points of a free atom or molecule in VASP, in several spin states (r²SCAN, r²SCAN+rVV10, PBEsol, RPBE) (1 atoms): 44 s on 16 vCPUs (Intel Xeon).", "r²SCAN single point in VASP, with Bader's charges by critic2 (98 atoms): 173 s on 16 vCPUs (Intel Xeon).", "single points in VASP (r²SCAN, HSE06), 2 runs (97 to 98 atoms): 698 to 4,492 s each on 16 vCPUs (AMD EPYC).", "single points of a free atom or molecule in VASP, in several spin states (r²SCAN, HSE06) (1 atoms): 64 s on 16 vCPUs (AMD EPYC)."]}